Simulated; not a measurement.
{"formula": "HfAuSi", "space_group": "Cmcm", "property": "Bader charges", "method": {"name": "r²SCAN, with Bader's analysis of the density", "program": "our DFT code", "known_error": "In our tests on over 100 crystals, our DFT code's and VASP's mean charges of an element differed by 0.01 e in the median, and by about 0.3 e at most, in perchlorates, where our DFT code's match a calculation with all the electrons."}, "notes": ["A Bader charge is not an oxidation state: in a salt it's usually smaller, and in an alloy it also counts how the atoms share the space.", "Our own script averages the atoms' charges, and gives any maximum of the density on a bond between two like atoms of a non-metal or metalloid to those atoms.", "Electrons between the atoms, as in an electride, count as an atom's unless the density has a maximum there.", "The values leave out spin–orbit coupling."], "caution": "The crystal's structure or ground state is in some doubt; see the notes after the results.", "structure": {"cell": {"a": 3.613, "b": 15.045, "c": 3.775}, "sites": [["Hf", "4c", 0, 0.0949, 0.25], ["Au", "4c", 0, 0.2894, 0.25], ["Si", "4c", 0, 0.454, 0.25]], "relaxed_in": "r²SCAN", "starting_structure": "a calculated one from the Alexandria database"}, "values": {"mean_charges_e": {"Hf": 1.59, "Au": -0.73, "Si": -0.86}, "mean_basin_volumes_Å3": {"Hf": 13.7, "Au": 21.5, "Si": 16.1}}, "ground_state": {"method": "r²SCAN", "program": "our DFT code", "energy_above_hull_meV_per_atom": 72, "magnetic_order": "none"}, "notes_on_the_results": {"notes": ["The remaining notes are on the crystal's structure and ground state.", "Another structure of this formula, one built by analogy with a form of HfCuSi, in space group Pnma, lies 39 meV per atom below the crystal."]}, "run_times": {"this_property": ["Our DFT code, r²SCAN single point with Bader charges (6 atoms, 1,080 k-points): 37 s on 4 vCPUs (Intel Xeon)."]}}